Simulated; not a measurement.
{"formula": "GdTaO4", "space_group": "I4_1/a", "property": "magnetocrystalline anisotropy and orbital moments", "method": {"name": "r²SCAN with spin–orbit coupling, in the projected form, by second variation, and then self-consistently", "program": "dft", "known_error": "On insulators of Gd and Eu in our tests, the results that passed our checks missed the measured anisotropy by up to 0.4 meV for each such atom. r²SCAN has no unique form for spins that can tilt. On 60 random magnets with small cells, in the DFT code but with older PAW data and coarser k-meshes, the spin–orbit part in its multicollinear form, which we trust less, differed from the projected form's by a median of 21%, and had the other sign for 6."}, "notes": ["In the calculated order, spins are opposed in all of the Gd–Gd pairs at 3.82 Å and in none at 5.25 Å. The real crystal's pattern can be another.", "A half-filled f shell has next to no orbital moment, so its own anisotropy is small. In our tests on gadolinium and on compounds of it and of europium, the results that passed our checks missed the measured anisotropy by up to 0.4 meV for each such atom in insulators, in r²SCAN, and by up to 1.8 in metals, in PBEsol.", "The anisotropy is for 0 K, and includes the dipolar energy. We haven't tested the orbital moments against measurements.", "The remaining notes are on the crystal's structure and ground state.", "In a wide-gap oxide of Ti, V, Nb, Ta, Mo or W, the gap in r²SCAN is typically 0 to 15% below the measured edge of absorption, by our tests.", "r²SCAN can choose the wrong magnetic order, or give one to a crystal that really has none."], "caution": "Some of these results are doubtful; see the notes after them.", "structure": {"origin_choice": 2, "cell": {"a": 5.25, "c": 11.115}, "sites": [["Gd", "4a", 0, 0.25, 0.125], ["Ta", "4b", 0, 0.25, 0.625], ["O", "16f", 0.175, 0.0033, 0.7146]], "relaxed_in": "r²SCAN", "starting_structure": "a guess, made by putting other elements into another crystal's structure, and relaxing or resizing it with learned potentials"}, "values": {"anisotropy_constant_MJ_per_m3": 0.058, "anisotropy_energy_meV_per_magnetic_atom": 0.028, "easy_axis": "c", "direction_is_clear_of_the_known_error": false, "orbital_moments_μB": {"spins along c": {"Gd": 0.015}, "spins along a": {"Gd": 0.014}}}, "ground_state": {"method": "r²SCAN", "program": "dft", "energy_above_hull_meV_per_atom": 16, "magnetic_order": "antiferromagnetic"}, "notes_on_the_results": {"notes": ["Spin–orbit coupling is added to the collinear state by second variation, and then self-consistently. In r²SCAN the spin moments within atomic spheres are Gd ±6.89 μB. Without spin–orbit coupling, and on a rough k-mesh, the gap is about 4.9 eV. With the coupling, the narrowest in the self-consistent runs is 4.77 eV.", "The easy axis comes out as c. Spins at right angles to it, along a, cost 0.0277 meV per magnetic atom more, so K = 0.058 MJ/m³, to within about 0.001 from the k-points and their smearing. K is less than semilocal functionals can miss by for half-filled f shells, so which direction is easier isn't settled.", "In meV per magnetic atom, the energy along a less that along c is made of +0.113 from spin–orbit coupling in second variation, −0.001 from making it self-consistent and −0.085 from the dipolar fields between the atoms (without a sample's shape). Half the change in each element's spin–orbit energy is Gd +0.102, Ta +0.014, O +0.000. That splits what two elements cause together equally between them, and would add up to the first part if second order were exact.", "Orbital moments are means over a site's atoms, projected on orthogonalised (Löwdin) atomic orbitals, in second variation, and positive where parallel to the atom's spin.", "The dipolar part is summed over the spin density of the run without spin–orbit coupling. It leaves out each atom's field on itself, taking an atom to be all the points that lie nearest to it.", "In its projected form, r²SCAN sees the spin density only along the direction that is being tested, so a tilt of the spins away from that direction has no exchange field.", "The finest k-mesh has 600 points, with a smearing of 0.05 eV. The directions are compared by their free energies at that smearing. The PAW data and the cutoff, of 594 eV, are the defaults of the DFT code.", "The remaining notes are on the crystal's structure and ground state.", "The crystal lies 16 meV per atom above another structure of this formula, one from the Materials Project in space group P2/c."]}, "run_times": {"this_property": ["r²SCAN single point (12 atoms, 75 k-points, spin-polarised): 7 s on 8 vCPUs (Intel Xeon).", "NumPy and SciPy, dipolar sum over the spin density: 4 s on 8 vCPUs (Intel Xeon).", "r²SCAN single point with force-theorem magnetic anisotropy, continued from the converged state (12 atoms, 75 k-points, 600-point k-mesh for the non-self-consistent bands, spin-polarised): 73 s on 8 vCPUs (Intel Xeon).", "r²SCAN+SOC single point, 2 runs (12 atoms, 600 k-points, non-collinear): 2.4 to 5.6 min each on 8 vCPUs (Intel Xeon).", "Together these used 76 vCPU-minutes."]}}